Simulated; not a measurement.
{"material": "amorphous As₁₉Ge₆Se₇₅", "nominal_atomic_percent": {"As": 19.0, "Ge": 6.0, "Se": 75.0}, "how_its_cells_were_made": "A learned potential (a NEP) cooled 6 melts of about 100 atoms (starting temperature 1200 K) at 0.7 K/ps, under 0.3 GPa, and another, PET-MAD, annealed them. VASP, in r²SCAN+rVV10 without spin, then relaxed each glass's atoms and volume at 0 K. The melts were cooled under a load, which was chosen to bring six trial glasses near their measured densities. So fast a quench leaves more disorder than a real glass has, and the composition may really crystallise or unmix.", "cells": 6, "density": {"method": "The volume that VASP's r²SCAN+rVV10 gave after the learned potential's quench.", "known_error": "It was about 4% under the measured density in 32 chalcogenide glasses and films.", "g_per_cm3": 4.33}, "thermal_conductivity": {"method": "Calculated by the harmonic theory of Allen and Feldman, in r²SCAN+rVV10 without spin, by our plane-wave PAW DFT code. That relaxed each cell's atoms again at its volume, to 0.003 eV/Å, and found its force constants by perturbation theory, at 300 eV and Γ. They were interpolated to 4×4×4 wavevectors, with the long-ranged forces of the Born charges. Those forces are left out in cells 3 and 6, where the filled and empty levels at that k-point, which may be a defect's, lie within 0.5 eV, and the levels there are smeared by 0.05 eV. A mode's diffusivity sums its couplings to the others by the heat flux, and we gave that sum's delta function a Gaussian's standard deviation of 0.35 to 0.38 meV, which is four spacings of the lower half of the modes. The modes have Bose–Einstein statistics, and the structure is frozen at every temperature. Anharmonicity, the long free paths of sound waves, any electrons' heat and a film's interfaces are left out.", "known_error": "It usually reads low, and it failed its check on changes. For about 35 chalcogenide glasses and films at room temperature, it gave a median of about 0.75 of the measured value, and 0.6 to 1.15 for eight in ten. Most bulk selenides read about 0.7, as did Ge₂Sb₂Te₅, the best-measured film, while one laboratory's films and two Te-rich glasses mostly read high. It followed the changes among bulk Ge–Ga–Se glasses, but among like tellurides it did worse than assuming none. Other temperatures are unchecked, and many such glasses soften or crystallise below 600 K.", "numerical_tests": "In tests on about ten chalcogenide cells, another k-point moved the value at 300 K by up to 4%, and the recommended 500 eV by about 1% at most. Leaving out the Born charges' forces lowered it by 2 to 6%. VASP's force constants, with our own sum, gave 7% more in one cell. Twice the atoms moved GeSe₂'s by −1 ± 3%.", "cautions": ["Some of these results are doubtful; see the notes after them."], "at_300_k_w_per_m_k": 0.143, "its_standard_error_over_the_cells": 0.004, "by_cell_at_300_k_w_per_m_k": {"1": 0.132, "2": 0.147, "3": 0.145, "4": 0.134, "5": 0.148, "6": 0.154}, "thermal_diffusivity_at_300_k_mm2_per_s": 0.109, "by_temperature_w_per_m_k": {"100 K": 0.13, "150 K": 0.138, "200 K": 0.141, "250 K": 0.142, "300 K": 0.143, "400 K": 0.144, "500 K": 0.145, "600 K": 0.145}, "notes_on_the_results": {"cautions": ["In cells 2, 3 and 5, some interpolated modes away from Γ are imaginary, and are left out.", "Cell 2: It had an imaginary mode of 5.5 cm⁻¹ at Γ, and was pushed along that and relaxed again.", "Cell 5: It had an imaginary mode of 5.0 cm⁻¹ at Γ, and was pushed along that and relaxed again."]}}, "minimum_thermal_conductivity": {"method": "Cahill and Pohl's formula, for comparison, with the speeds of sound from Voigt's averages of VASP's r²SCAN+rVV10 elastic constants. For those a learned potential proposed how the ions follow a strain.", "known_error": "It reads high. For about 35 chalcogenides, the value at 300 K was a median 1.3 times the measured one, and 1.1 to 2.1 for eight in ten. Such cells' Young's moduli average about 14% under the measured ones, so the speeds are probably a little low.", "longitudinal_and_transverse_speeds_km_per_s": [2.1, 1.13], "at_300_k_w_per_m_k": 0.25, "at_high_temperature_w_per_m_k": 0.25}, "thermodynamics": {"method": "Our harmonic sums over the same r²SCAN+rVV10 modes of our DFT code, at constant volume.", "known_error": "They weren't checked against measurements. They leave out anharmonicity, expansion, the glass transition and the configurational entropy.", "heat_capacity_j_per_g_k": {"100 K": 0.225, "150 K": 0.267, "200 K": 0.287, "250 K": 0.298, "300 K": 0.304, "400 K": 0.311, "500 K": 0.314, "600 K": 0.316}, "vibrational_entropy_at_300_k_j_per_k_and_mole_of_atoms": 42.6, "zero_point_energy_mev_per_atom": 26.0}, "vibrations": {"method": "Our sums over the same harmonic r²SCAN+rVV10 modes and Allen–Feldman diffusivities of our DFT code, with the cells pooled. A participation ratio is 1 where all atoms share a mode's energy equally.", "known_error": "They weren't checked against measurements. In four cells of various glasses, VASP's wavenumbers agreed within about 5 cm⁻¹ (root mean square). So small a cell describes the lowest band poorly, and overstates a localised mode's participation ratio.", "columns": ["per cent of the modes", "their mean diffusivity in mm²/s", "per cent of the conductivity at 300 K", "their mean participation ratio at Γ", "per cent of the infrared intensity at Γ, by the Born charges of cells 1, 2, 4 and 5"], "by_wavenumber_per_cm": {"0 to 20": [3.4, 0.425, 13.8, 0.42, 0.1], "20 to 40": [10.2, 0.264, 25.9, 0.49, 0.9], "40 to 60": [11.3, 0.188, 20.3, 0.48, 1.5], "60 to 80": [10.5, 0.142, 14.3, 0.45, 2.6], "80 to 100": [9.6, 0.106, 9.7, 0.41, 3.0], "100 to 120": [8.8, 0.072, 6.0, 0.36, 3.6], "120 to 140": [6.3, 0.041, 2.4, 0.24, 2.0], "140 to 160": [1.7, 0.013, 0.2, 0.11, 0.7], "160 to 180": [0.5, 0.007, 0.0, 0.06, 0.3], "180 to 200": [2.4, 0.006, 0.1, 0.06, 5.6], "200 to 220": [4.6, 0.02, 0.8, 0.11, 22.1], "220 to 240": [8.2, 0.029, 2.1, 0.18, 22.2], "240 to 260": [8.7, 0.027, 2.0, 0.18, 13.7], "260 to 280": [9.3, 0.024, 1.9, 0.18, 9.7], "280 to 300": [3.6, 0.012, 0.4, 0.08, 8.6], "300 to 320": [0.8, 0.004, 0.0, 0.04, 2.9], "320 to 340": [0.1, 0.001, 0.0, 0.02, 0.5]}}, "dielectric_response": {"method": "Perturbation theory in r²SCAN+rVV10 by our DFT code, on one shifted k-point, with the ions' part from the harmonic modes at Γ. One soft mode can dominate that part in a cell, so these are medians over cells 1, 2, 4 and 5.", "known_error": "These weren't checked against measurements, and defect levels in a quenched cell's gap can inflate them. In 99 chalcogenide cells the electronic constant was a median 6% above that of a method in VASP, and the static one 9%.", "electronic_dielectric_constant": 7.34, "static_dielectric_constant": 9.93, "mean_born_charges_e": {"As": 1.68, "Ge": 2.52, "Se": -0.63}}, "run_times": ["r²SCAN+rVV10 relaxation, perturbation theory with a field and Allen–Feldman sums in our DFT code, 4 runs (97 to 103 atoms): 999 to 2,638 s each on 16 vCPUs (AMD EPYC).", "r²SCAN+rVV10 relaxation, perturbation theory and Allen–Feldman sums in our DFT code, 2 runs (97 to 103 atoms): 898 to 1,107 s each on 16 vCPUs (AMD EPYC)."]}